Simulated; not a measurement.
{"formula": "PbZn2(BO3)2", "space_group": "Pccn", "property": "electric field gradients and quadrupole couplings", "method": {"name": "r²SCAN", "program": "dft", "known_error": "In our tests on 74 crystals, 83 quadrupole couplings of various elements lay typically 10% from the measured ones, and within 25% four times in five, though small ones can be far off."}, "notes": ["The gradients are for atoms at rest. Vzz is the tensor's principal value of largest size. A coupling is the size of eQVzz/h, for the isotope's tabulated quadrupole moment Q (Stone, IAEA, INDC(NDS)-0833, 2021). A site's number counts its element's sites in the structure's order.", "Spin–orbit coupling is left out, which can move the gradients at and beside Pb. In our tests it moved some heavy elements' by next to nothing, and Bi's in Bi₂Se₃ by over half.", "We haven't compared a gradient at Pb with measurement, so the known error doesn't cover it.", "The remaining notes are on the crystal's structure and ground state.", "The gap in r²SCAN is typically 20 to 30% too narrow, by our tests.", "With spin–orbit coupling a gap in r²SCAN is usually too narrow, so it needn't be nearer the real one than the gap without."], "caution": "Some of these results are doubtful; see the notes after them.", "values": {"sites": {"Pb": {"Vzz_1e21_V_per_m2": -26.2, "asymmetry": 0.65}, "Zn": {"Vzz_1e21_V_per_m2": -1.89, "asymmetry": 0.94, "isotope": "67Zn", "quadrupole_coupling_size_MHz": 5.58, "highest_NQR_line_MHz": 1.49}, "B": {"Vzz_1e21_V_per_m2": 2.68, "asymmetry": 0.1, "Vzz_axis": "at 90° to its shortest bond (to O)", "isotope": "11B", "quadrupole_coupling_size_MHz": 2.63, "highest_NQR_line_MHz": 1.32}, "O1": {"Vzz_1e21_V_per_m2": -6.2, "asymmetry": 0.52, "isotope": "17O", "quadrupole_coupling_size_MHz": 3.84, "highest_NQR_line_MHz": 1.1}, "O2": {"Vzz_1e21_V_per_m2": -8.6, "asymmetry": 0.39, "isotope": "17O", "quadrupole_coupling_size_MHz": 5.32, "highest_NQR_line_MHz": 1.55}, "O3": {"Vzz_1e21_V_per_m2": 5.51, "asymmetry": 0.34, "isotope": "17O", "quadrupole_coupling_size_MHz": 3.41, "highest_NQR_line_MHz": 1.0}}}, "structure": {"cell": {"a": 4.967, "b": 11.18, "c": 10.616}, "sites": [["Pb", "4c", 0.25, 0.25, 0.0646], ["Zn", "8e", 0.1817, 0.0002, 0.3496], ["B", "8e", 0.1952, 0.603, 0.5841], ["O", "8e", 0.0781, 0.1262, 0.9125], ["O", "8e", 0.1557, 0.6236, 0.9776], ["O", "8e", 0.1813, 0.5541, 0.1882]], "relaxed_in": "r²SCAN", "starting_structure": "a measured one from the Crystallography Open Database"}, "ground_state": {"method": "r²SCAN", "program": "dft", "energy_above_hull_meV_per_atom": 4, "magnetic_order": "none"}, "notes_on_the_results": {"notes": ["Among the atoms of B, Vzz lies along 4 different directions.", "By Löwdin's projections, B's p orbital along the axis of Vzz holds 0.55 electrons, and the two across it 0.64 each on average. These counts move charge from anions to cations, so they compare only between sites with like neighbours, and to about 0.03 electron. In our tests an imbalance of under 0.2 electron followed the gradient poorly.", "Where the asymmetry is near 1, Vzz's sign and axis say little.", "The remaining notes are on the crystal's structure and ground state.", "The ground state's band edges weren't searched for again with spin–orbit coupling, so its gap with that may be too wide."]}, "run_times": {"this_property": ["r²SCAN single point with electric field gradients (44 atoms, 72 k-points): 16 s on 16 vCPUs (AMD EPYC).", "r²SCAN single point (44 atoms, 72 k-points): 31 s on 16 vCPUs (AMD EPYC).", "Together these used 13 vCPU-minutes."]}}